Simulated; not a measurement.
{"property": "binding of a point defect to a dislocation", "host": "GaP", "host_structure": "zinc-blende", "dislocation": "30° Shockley partial", "burgers_vector": "1/6⟨112⟩, 2.23 Å long", "line": "⟨110⟩", "glide_plane": "{111}", "core": "Ga core", "form": "glide set, with its core atoms paired along the line", "defect": "Au in place of Ga", "series": ["Substitutes for Ga, and its vacancy, at the 30° Shockley partial (Ga core) in GaP, by defect", "Au in place of Ga at the dislocations of GaP, by dislocation"], "definition": "The defect's energy in the perfect crystal less that at its best place found at the core, each over the same cell without it, so that a positive value means attraction. The defect is defined by the atoms added and removed, and may take any shape. The main value has the Fermi level at the middle of each method's own gap, and on each side the charge that HSE06 makes stable there, among those found. The cores' own bands keep their filling.", "cell": "A periodic cell of 576 atoms, 15.4 Å long along the line, has two straight dislocations of opposite sign, joined by a ribbon of intrinsic stacking fault. Each lies 19 Å from the nearest other, and the cell was strained to cancel its mean stress, except along the line. The two cores are chemically unlike, and can carry opposite charges, which shifts each one's electrostatic potential. One dislocation takes the defect.", "method": "Plane-wave PAW DFT in our DFT code, at 0 K, with no vibrations or spin–orbit coupling. Every run has a cutoff of 330 eV (the middle of its fade, and below the program's default for many elements) and Gaussian smearing of 0.01 eV. r²SCAN relaxed the structures, at its own lattice. The values in HSE06 and a dielectric-dependent r²SCAN hybrid (10.7% exact exchange, which is 1/ε∞ in r²SCAN) are single points on those. Each supercell's energy follows our DFT code's search for lower electronic states, magnetic ones included. The reference is a perfect supercell of 576 atoms with the same length along the line. Forces are under 0.02 eV/Å, at the k-point (¼, ¼, ¼). Charged cells have Kumagai and Oba's correction, with r²SCAN's static permittivity (a mean of 11.4), and the two cells are aligned by the potential at the atoms farthest from the cores. A charge counts only where our own test finds its carriers bound to the defect, and not spread through the cell or along a core. A carrier that only a hybrid's own relaxation would trap is missed.", "search": "At the core the learned potential PET-MAD made 62 relaxations, from unlike sites and from random leaps. At each charge of the main search another learned potential relaxed 41 starts. DFT relaxed 24 structures: the lowest of those and some sites picked for their strain or bonding, and at other charges its own lowest and some with a bond opened. The perfect crystal was searched likewise, with 8 in DFT.", "known_errors": "This kind of calculation missed its small check against measurements. In Si, r²SCAN binds neutral O 44% and neutral B 90% more strongly than measured, and neutral Au 53% more weakly, though measurements average over sites. A weaker check of sites, mostly against images of nitride alloys, passed with 9 of 10: in eight cases in GaN, AlN and diamond (four from one experiment) r²SCAN puts the solute on the observed side of the core, as its size alone would, and in GaN it picks the dislocation that gathers more Al, but not the one that gathers more Mg. Binding energies in other hosts, and the charge levels, are unchecked. In 15 repeats, a cell with 1.8 times the atoms changed r²SCAN's binding by 0.025 eV (3%) on average, and by up to 0.08 eV (20%) for a charged dopant in GaAs. In 5, a longer line changed it by 0.016 eV (1%) on average. In 29 random cases, two searches from different seeds, one twice as wide and neither with exchanges of atoms, gave main values within 0.05 eV in 25. For a vacancy and an interstitial in SiC they differed by 0.6 and 0.7 eV (19 and 66%). In 6 cases the energy at some charge differed by over 0.1 eV, so the other charges and the levels are less sure. On 67 bindings in 14 semiconductors, r²SCAN in VASP differed by 0.024 eV (2%) on average, and at most by 0.18 eV (43%), for Cu in InP. That leaves out five in which VASP ended in another spin state, and those in which it gave no value. In 58 tests of r²SCAN, PBEsol and RPBE on small cells, these settings gave forces within 0.5% of those at 600 eV with the default cores.", "charge": {"at_the_core": 0, "in_the_perfect_crystal": -2}, "binding_energy_eV": {"r²SCAN": 0.97, "HSE06": 1.22, "dielectric-dependent r²SCAN hybrid": 1.11}, "by_charge": {"+3": {"r²SCAN at the core": "3 P at 2.32–2.41 Å, 1.0 μB, but not stable while the clean core is neutral, so the core itself may hold these carriers", "r²SCAN in the perfect crystal": "not calculated"}, "+2": {"r²SCAN at the core": "3 P at 2.33–2.35 Å, 0.0 μB, but not stable while the clean core is neutral, so the core itself may hold these carriers", "r²SCAN in the perfect crystal": "4 P at 2.40–2.41 Å, 0.0 μB, and metastable, as freeing carriers to a band gains 0.15 eV"}, "+1": {"r²SCAN at the core": "3 P at 2.32–2.42 Å, 1.0 μB", "r²SCAN in the perfect crystal": "4 P at 2.41–2.42 Å, 3.0 μB", "binding_eV": {"r²SCAN": 2.06, "HSE06": 2.48}}, "0": {"r²SCAN at the core": "3 P at 2.32–2.36 Å, 0.0 μB", "r²SCAN in the perfect crystal": "4 P at 2.40–2.41 Å, 0.0 μB", "binding_eV": {"r²SCAN": 1.61, "HSE06": 1.91}}, "−1": {"r²SCAN at the core": "4 P at 2.42–2.47 Å, 1.0 μB", "r²SCAN in the perfect crystal": "4 P at 2.40–2.41 Å, 1.0 μB"}, "−2": {"r²SCAN at the core": "4 P at 2.42–2.46 Å, 0.0 μB", "r²SCAN in the perfect crystal": "4 P at 2.40 Å, 0.0 μB"}}, "charge_levels": {"about": "Transitions between the charges that count, in eV above the perfect crystal's valence edge, so with no shallow, hydrogen-like ones. HSE06 has only the charges that r²SCAN makes stable, or nearly so, in or near its gap, at the core or in the crystal. The core's are given only within the window in which the clean core stays neutral, as judged by the clean array's bands and by opening a bond to trap two carriers.", "r²SCAN": {"crystal's_gap": 1.85, "in_the_perfect_crystal": {"+1/0": 0.07, "0/−1": 0.4, "−1/−2": 0.81}, "window": [0.42, 1.47], "at_the_core": {"+1/0": 0.52, "0/−2": 1.38}, "binding_eV_with_the_Fermi_level_at_the_window's_ends": [1.69, 0.06]}, "HSE06": {"crystal's_gap": 2.23, "in_the_perfect_crystal": {"+1/0": 0.13, "0/−1": 0.55, "−1/−2": 1.0}, "window": [0.71, 1.96], "at_the_core": {"0/−2": 1.7}, "binding_eV_with_the_Fermi_level_at_the_window's_ends": [1.76, 0.05]}}, "by_place": {"about": "r²SCAN's binding at each unlike place that it relaxed, with the charge 0 there and in the perfect crystal.", "columns": ["x from the core's middle (Å)", "y", "the clean site's volume (% over the crystal's)", "nearest atoms", "binding (eV)"], "rows": [[0.1, 0.7, 1.9, "3 P at 2.32–2.36 Å", 1.61], [0.1, 0.7, 1.2, "3 P at 2.33–2.36 Å", 1.61], [1.8, -2.6, 5.1, "4 P at 2.40–2.48 Å", 0.77], [1.8, -2.6, 4.1, "4 P at 2.40–2.49 Å", 0.73], [-1.0, 3.7, -4.7, "4 P at 2.38–2.41 Å", 0.68], [-9.5, -8.9, 0.2, "4 P at 2.40–2.41 Å", 0.04, "between the dislocations"]]}, "structures_in_r²SCAN": {"about": "Of the main states. Atoms are given in Å from the guest, with z along the line, and at the core y normal to {111}. The crystal's nearest neighbours are 2.36 Å apart. A Löwdin charge depends on its basis, and suits only a comparison of the two places.", "clean_core": {"period_ang": 7.71, "in_7.71_ang_of_line": {"rings_of_3_4_5_or_7_atoms": {"5": 3}, "atoms_without_their_four_usual_neighbours": {"Ga bonded to 1 Ga and 3 P": 2}}, "shortest_and_longest_bonds_ang": {"Ga–P": [2.32, 2.46], "Ga–Ga": [2.48, 2.48]}, "least_and_greatest_bond_angle_deg": [88, 128]}, "at_the_core": {"ang_from_the_core's_middle": 0.7, "side": "the extra half-plane's (compressed)", "clean_site's_Voronoi_volume_percent_over_the_crystal's": 1.9, "clean_site's_neighbours": {"Ga": 1, "P": 3}, "electron's_potential_energy_at_the_clean_site_over_the_far_atoms'_eV": 0.72, "nearest_atoms": "3 P at 2.32–2.36 Å", "ang_off_its_site": 0.58, "host_atoms_that_moved_over_0.3_bonds": 0, "Lowdin_charge_e": 0.59, "moment_added_to_the_cell_muB": 0.0, "atoms": ["Au 0.00 0.00 0.00", "P -2.05 -1.03 0.38", "P 2.02 -1.04 -0.59", "P 0.01 2.35 -0.06", "Ga 3.10 -0.20 1.33", "Ga -3.05 -0.20 -1.63", "Ga -0.06 0.03 3.59", "Ga -1.13 3.08 1.82", "Ga -1.08 3.02 -1.96", "Ga 2.18 3.06 -0.26", "Ga -1.80 -3.33 0.60", "Ga 1.75 -3.33 -0.89", "Ga -3.21 -0.20 2.18", "P 1.96 -1.00 3.28", "Ga 3.16 -0.20 -2.40", "P -1.91 -0.94 -3.58", "P 3.26 2.17 1.62"]}, "in_the_perfect_crystal": {"nearest_atoms": "4 P at 2.40 Å", "ang_off_its_site": 0.01, "host_atoms_that_moved_over_0.3_bonds": 0, "Lowdin_charge_e": 0.7, "moment_added_to_the_cell_muB": 0.0, "charge_correction_eV": 0.27, "atoms": ["Au 0.00 0.00 0.00", "P 1.14 -0.80 1.95", "P -2.26 -0.80 0.00", "P 0.00 2.40 0.00", "P 1.14 -0.80 -1.95", "Ga 0.04 -0.03 3.83", "Ga 0.04 -0.03 -3.83", "Ga -3.34 -0.03 1.89", "Ga -1.08 3.16 1.89", "Ga -3.34 -0.03 -1.89", "Ga -1.08 3.16 -1.89", "Ga 2.18 3.16 0.00", "Ga -2.25 -3.11 0.00", "Ga 3.31 -0.03 1.95", "Ga 1.13 -3.11 1.95", "Ga 3.31 -0.03 -1.95", "Ga 1.13 -3.11 -1.95"]}}, "run_times": ["r²SCAN relaxation of the host alone in the dipole's cell, with a search for lower electronic states, in our DFT code (576 atoms): 46 s on one H200.", "a search of a defect's sites and shapes, with the learned potential PET-MAD, 2 runs (576 atoms): 190 to 258 s each on 16 vCPUs (AMD EPYC).", "r²SCAN relaxation of the defect in the dipole's cell, with a search for lower electronic states, in our DFT code, 24 runs (576 atoms): 52 to 148 s each on one H100.", "relaxations with a learned potential, and not DFT, 11 runs (576 atoms): 3 to 11 s each on one shared H100.", "r²SCAN relaxation of the host after the guest has left, in the dipole's cell, with a search for lower electronic states, in our DFT code, 2 runs (576 atoms): 65 to 70 s each on one H100.", "HSE06 single point of the defect in the dipole's cell, with a search for lower electronic states, in our DFT code, 5 runs (576 atoms): 104 to 108 s each on one H100.", "HSE06 single point of the host alone in the dipole's cell, with a search for lower electronic states, in our DFT code (576 atoms): 86 s on one H100.", "r²SCAN relaxation of carriers that the clean core traps, in the dipole's cell, with a search for lower electronic states, in our DFT code, 2 runs (576 atoms): 43 to 76 s each on one H100.", "HSE06 single point of carriers that the clean core traps, in the dipole's cell, with a search for lower electronic states, in our DFT code (576 atoms): 87 s on one H100.", "dielectric-dependent r²SCAN hybrid single point of the defect in the dipole's cell, with a search for lower electronic states, in our DFT code (576 atoms): 131 s on one H100.", "dielectric-dependent r²SCAN hybrid single point of the host alone in the dipole's cell, with a search for lower electronic states, in our DFT code (576 atoms): 116 s on one H200.", "r²SCAN relaxation of the host alone in the perfect supercell, with a search for lower electronic states, in our DFT code (576 atoms): 35 s on one H200.", "r²SCAN relaxation of the defect in the perfect supercell, with a search for lower electronic states, in our DFT code, 8 runs (576 atoms): 53 to 349 s each on one H100.", "HSE06 single point of the defect in the perfect supercell, with a search for lower electronic states, in our DFT code, 5 runs (576 atoms): 109 to 2,693 s each on one H100.", "HSE06 single point of the host alone in the perfect supercell, with a search for lower electronic states, in our DFT code (576 atoms): 79 s on one H200.", "dielectric-dependent r²SCAN hybrid single point of the defect in the perfect supercell, with a search for lower electronic states, in our DFT code (576 atoms): 132 s on one H100.", "dielectric-dependent r²SCAN hybrid single point of the host alone in the perfect supercell, with a search for lower electronic states, in our DFT code (576 atoms): 112 s on one H200."]}